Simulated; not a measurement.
{"material": "amorphous Al₆₆La₂₂Y₁₂ oxide", "nominal_atomic_percent": {"Al": 26.4, "La": 8.8, "O": 60.0, "Y": 4.8}, "how_its_cells_were_made": "The learned potential PET-MAD-S 1.6 cooled 6 melts of about 100 atoms (starting temperature 3400 to 4000 K) at 75 to 89 K/ps, with its pressure corrected to DFT's, to 45% of their starting temperature, and then to 300 K in a few ps. VASP, in r²SCAN+rVV10 without spin, then relaxed each glass's atoms and volume at 0 K. Springs kept the hot anions from pairing. So fast a quench leaves more disorder than a real glass has, and the composition may really crystallise or unmix.", "cell": "Number 6 of 6. One cell's values scatter about the glass's.", "atoms_in_the_cell": {"Al": 26, "La": 9, "O": 60, "Y": 5}, "structure": {"method": "A learned potential's quench, last relaxed in r²SCAN+rVV10 by our DFT code.", "cubic_cell_side_angstrom": 10.808, "positions_angstrom": {"Al": [[7.2, 6.15, 9.34], [5.08, 1.27, 1.83], [7.95, 7.6, 1.61], [3.04, 4.88, 8.08], [9.73, 2.23, 9.61], [5.11, 8.75, 2.81], [2.61, 10.37, 3.28], [7.39, 2.83, 3.63], [4.64, 9.76, 8.28], [0.6, 2.62, 6.98], [1.98, 7.88, 9.09], [3.14, 8.99, 0.43], [6.02, 9.6, 10.72], [3.24, 1.78, 8.56], [1.95, 5.45, 2.84], [2.36, 4.2, 5.51], [4.4, 3.86, 3.16], [0.36, 6.67, 0.48], [6.67, 6.01, 3.72], [7.86, 9.68, 4.09], [3.68, 3.16, 0.14], [9.77, 8.24, 5.91], [9.27, 0.44, 7.37], [5.56, 5.2, 6.71], [0.81, 3.84, 0.77], [7.44, 2.63, 6.18]], "La": [[6.31, 2.54, 9.12], [2.96, 7.65, 5.43], [10.07, 5.47, 8.23], [9.56, 8.96, 9.71], [4.33, 6.14, 0.25], [4.79, 0.49, 5.33], [8.27, 0.53, 1.44], [8.03, 4.34, 0.95], [10.07, 5.13, 4.19]], "O": [[10.26, 10.29, 0.89], [9.8, 0.57, 9.06], [3.58, 9.08, 9.5], [10.15, 3.1, 8.16], [3.8, 5.27, 6.49], [6.36, 3.69, 7.05], [4.49, 0.7, 7.96], [0.79, 3.22, 5.28], [6.1, 7.3, 2.71], [1.8, 5.64, 4.6], [8.09, 8.74, 5.53], [8.53, 3.47, 5.1], [6.61, 1.97, 2.28], [6.22, 9.38, 8.98], [1.91, 8.15, 7.29], [8.21, 2.25, 10.5], [3.61, 3.31, 4.62], [9.8, 9.51, 7.22], [3.67, 5.37, 2.52], [8.98, 2.97, 2.67], [8.29, 7.26, 8.52], [4.06, 2.72, 1.82], [7.53, 9.14, 0.6], [7.99, 4.61, 9.34], [3.87, 3.41, 8.61], [4.84, 9.04, 6.68], [3.04, 6.32, 9.03], [1.79, 1.47, 7.69], [8.26, 6.0, 2.85], [2.68, 10.32, 5.21], [0.16, 2.37, 0.06], [1.11, 9.61, 9.26], [6.27, 6.25, 5.45], [0.29, 8.65, 4.86], [6.17, 4.32, 3.34], [6.47, 1.97, 4.9], [0.34, 7.08, 9.47], [8.71, 0.39, 3.85], [6.96, 6.5, 0.25], [0.96, 3.98, 2.53], [4.82, 8.76, 0.98], [3.44, 8.64, 3.34], [0.93, 0.15, 3.3], [9.65, 7.55, 0.84], [9.76, 6.49, 6.11], [10.47, 1.12, 6.28], [0.82, 6.68, 2.28], [2.16, 7.56, 0.27], [7.76, 1.32, 7.31], [2.3, 10.11, 1.4], [10.46, 5.03, 0.22], [6.14, 9.8, 3.79], [2.4, 4.34, 0.18], [5.3, 3.98, 10.73], [8.64, 8.72, 2.88], [5.72, 0.47, 0.35], [1.59, 4.27, 7.28], [4.15, 0.41, 3.03], [3.1, 1.6, 10.3], [5.86, 6.18, 8.19]], "Y": [[10.49, 1.69, 4.04], [1.15, 0.41, 10.7], [1.19, 10.19, 6.86], [10.8, 8.92, 2.62], [6.74, 7.98, 7.03]]}}, "density": {"method": "The volume that VASP's r²SCAN+rVV10 gave after the learned potential's quench.", "known_error": "It was 4% from the measured density (root mean square) in 45 oxide glasses and dense films.", "g_per_cm3": 4.41}, "thermal_conductivity": {"method": "Calculated by the harmonic theory of Allen and Feldman, in r²SCAN+rVV10 without spin, by our plane-wave PAW DFT code. That relaxed the cell's atoms again at its volume, to 0.003 eV/Å, and found its force constants by perturbation theory, at 500 eV and Γ. They were interpolated to 4×4×4 wavevectors, with the long-ranged forces of the Born charges. A mode's diffusivity sums its couplings to the others by the heat flux, and we gave that sum's delta function a Gaussian's standard deviation of 1.3 meV, which is four spacings of the lower half of the modes. The modes have Bose–Einstein statistics, and the structure is frozen at every temperature. Anharmonicity, the long free paths of sound waves, any electrons' heat and a film's interfaces are left out.", "known_error": "It usually reads low, and it failed its check on films. For about 55 bulk oxide glasses at room temperature, it gave a median 0.8 of the measured value, and 0.65 to 1.1 for eight in ten. About a quarter of those were measured as diffusivities, which we multiplied by our own heat capacities. For 19 oxide and nitride films the median was 0.8 too, but that range was 0.5 to 1.6, and it predicted the changes between one laboratory's films no better than assuming none. In–Zn and In–Ga–Zn oxides read 0.45 to 0.75, and no oxide of Hf or Zr could be checked. Other temperatures are nearly unchecked, and the cold values can be much lower still, as Si₃N₄'s was at 100 K.", "at_300_k_w_per_m_k": 0.973, "along_x_y_and_z_at_300_k_w_per_m_k": [0.953, 0.926, 1.04], "by_temperature_w_per_m_k": {"100 K": 0.45, "150 K": 0.648, "200 K": 0.793, "250 K": 0.897, "300 K": 0.973, "400 K": 1.07, "500 K": 1.12, "600 K": 1.16}}, "dielectric_response": {"method": "Perturbation theory in r²SCAN+rVV10 by our DFT code, on a shifted 2×2×2 mesh, with the ions' part from the harmonic modes at Γ. One soft mode can dominate that part in a cell.", "known_error": "These weren't themselves checked against measurements. In 356 oxide cells both constants were a median 2% above those of a method in VASP, whose static constant erred by about 25% against measured oxides. That one was 1.6 to 1.8 times too high for five of nine films with much La or Zr, and only 0.4 to 0.6 of the four highest measured constants, those of Nb₂O₅, SrTa₂O₆, LaLuO₃ and a bismuth borate.", "electronic_dielectric_constant": 3.35, "static_dielectric_constant": 14.8, "mean_born_charges_e": {"Al": 2.72, "La": 3.99, "O": -2.08, "Y": 3.65}}, "run_times": ["r²SCAN+rVV10 relaxation, perturbation theory with a field and Allen–Feldman sums in our DFT code (100 atoms): 460 s on 16 vCPUs (AMD EPYC)."]}